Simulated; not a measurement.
{"formula": "Ba2LaCu2CoO7", "space_group": "Pmmm", "property": "surface energy and work function", "of": {"face": "(0 1 0)", "terminations": ["Ba2LaO3, with Cu2CoO4 at 1.96 Å beneath it as cut", "Cu2CoO4, with Ba2LaO3 at 1.96 Å beneath it as cut"]}, "method": {"name": "r²SCAN on a slab", "program": "dft", "known_error": "In our r²SCAN tests on four faces of Fe and Ni, work functions were 0.25 to 1.0 eV too low, and Fe's mean surface energy matched measurement; other magnets' are untested."}, "notes": ["The slab was started in the crystal's magnetic order, and no other was tried at the face.", "The surface stress is rough: in our test on one face of a metal, it went from 0.8 to 1.9 N/m with the mesh and the thickness.", "The moments are sizes, for each element's outermost atoms, however deep those lie. Each is within a sphere whose radius is about 0.4 of its atom's shortest bond, so a change in that bond at the face changes the value by that alone.", "The cut breaks 13.0 Ba–O (2.80 to 2.89 Å), 4.3 Cu–O (1.96 Å), 4.3 La–O (2.53 Å) and 2.2 Co–O (1.96 Å) bonds per nm², for the two new faces together.", "The slab's two sides differ, so its energy and stress are their means, and any pair of numbers is in the order of the terminations.", "The slab's atoms weren't shaken in DFT, so any distortion that orders the orbitals at the face may have been missed. In our tests with a U on six faces whose ions have a choice of orbitals, shaking lowered two surface energies, by 12 and 23%.", "The slab is bare and stoichiometric. A learned potential (PET-OMat) chose its cut and starting positions, from which r²SCAN relaxed it, with its middle held. A reconstruction may have been missed, and no other thickness was tried.", "The remaining notes are on the crystal's structure and ground state.", "r²SCAN binds monovalent Cu in oxides too weakly against divalent Cu and the metal, by about 0.1 eV for each Cu atom in our test against measurement. So it makes Cu₂O unstable against CuO and Cu, though the real one is stable.", "A non-collinear magnetic order, of which none was calculated, may be lower.", "Without a U, r²SCAN can turn an insulating oxide or halide with moments into a metal.", "r²SCAN can give a metal moments that are too large, or that the real one lacks, and can choose the wrong order."], "caution": "Some of these results are doubtful; see the notes after them.", "values": {"mean_surface_energy_J_per_m2": 0.97, "work_function_eV": null, "mean_tensile_surface_stress_averaged_over_directions_N_per_m": 2.1, "outer_atoms_move_out_from_slab_middle_A": [{"Ba": -0.19, "La": -0.06, "O": {"least": -0.16, "greatest": 0.1}}, {"Cu": 0.01, "Co": -0.27, "O": {"least": -0.05, "greatest": 0.09}}], "moment_within_spheres_of_topmost_atoms_μB": [{"Co": 1.56}, {"Co": 2.34}], "their_moment_within_spheres_in_the_crystal_μB": [{"Co": 2.02}, {"Co": 2.02}]}, "structure": {"cell": {"a": 3.915, "b": 3.911, "c": 11.803}, "sites": [["Ba", "2q", 0, 0, 0.316], ["La", "1a", 0, 0, 0], ["Cu", "2t", 0.5, 0.5, 0.1474], ["Co", "1h", 0.5, 0.5, 0.5], ["O", "1d", 0.5, 0, 0.5], ["O", "2r", 0, 0.5, 0.1356], ["O", "2s", 0.5, 0, 0.1339], ["O", "2t", 0.5, 0.5, 0.3506]], "relaxed_in": "r²SCAN", "starting_structure": "a calculated one from the Materials Project", "slab": {"atoms": 78, "thickness_A": 11.7, "surface_cell": {"a": 7.83, "b": 12.44, "gamma": 71.7}}}, "ground_state": {"method": "r²SCAN", "program": "dft", "energy_above_hull_meV_per_atom": 26, "magnetic_order": "antiferromagnetic"}, "notes_on_the_results": {"notes": ["The crystal has next to no gap, but the slab has one of 0.35 eV, and its Fermi level is taken at the middle of that. So its levels are unreliable, and aren't given as values.", "In r²SCAN+U (U = 2.3 eV on Co) the crystal has a gap of 0.19 eV. Here it's relaxed and cut without the U, which our slabs keep only for closed shells, or for magnets with a clear gap. The slab's d or f electrons may still have settled in other orbitals than the crystal's, which isn't checked directly."]}, "run_times": {"this_property": ["The learned potential PET-OMat, first guess at the structure, which DFT may not use (26 atoms): 18 s on 4 vCPUs (AMD EPYC).", "The learned potential PET-OMat, screening and relaxations of candidate slabs, 5 runs: from 47 s (at most 96 atoms, 1 face) to 4.4 min (at most 142 atoms, 6 faces) on 16 vCPUs, summing to 12 min.", "r²SCAN relaxation in a fixed cell, 3 runs (spin-polarised, cell with vacuum): from 89 s (26 atoms, 50 k-points, 6 steps) to 5.6 min (78 atoms, 20 k-points, 7 steps) on 16 vCPUs, summing to 12 min.", "r²SCAN single point, 5 runs (spin-polarised): from 2.4 min (26 atoms, 714 k-points) to 12 min (78 atoms, 49 k-points, cell with vacuum) on 16 vCPUs, summing to 25 min.", "r²SCAN single point (26 atoms, 588 k-points, spin-polarised): 6 s on one H100 GPU.", "r²SCAN single point with band energies (78 atoms, 49 k-points, bands at 15 k-points, spin-polarised, cell with vacuum): 12 min on 16 vCPUs (Intel Xeon).", "Together these used 16 vCPU-hours and 6 s of an H100.", "These runs were for 3 cuts of its faces together."]}}